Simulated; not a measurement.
{"formula": "Zn2WO4", "space_group": "C2/c", "property": "point defect", "of": {"defect": "Dy on Zn's site"}, "method": {"name": "HSE06 supercell at one k-point, with the atoms held where r²SCAN left them after a search in PBEsol, and corrected for its size, with the 4f electrons of Dy held in the core, as many as Dy³⁺ has", "program": "VASP 6.6.1, with our DFT code for the band gap and the permittivities, and pydefect 0.10.1 for the correction", "known_error": "This sort of defect wasn't checked systematically, but donors' levels deeper than 0.1 eV were 0.3 eV from measured ones on average, and anion vacancies' 0.5 eV; any level at which the 4f shell of Dy gains or loses an electron is missing, and so is any charge that needs one."}, "notes": ["Charges from +1 to −3 were calculated, in a supercell of 70 atoms whose images lie 10.2 Å apart. There, at one mean-value k-point, away from Γ, VASP relaxed 20 defect structures with PBEsol, and then, with r²SCAN, the best at each charge that the defect held. A relaxation stops, often at its first step in the second functional, once it is predicted to gain under 4 meV more in the first or 8 meV in the second, and that gain is counted. One that runs out of steps may have up to 50 meV left. The size correction (after Kumagai and Oba) uses a static permittivity of 13 to 31 by axis.", "The 4f electrons of Dy are held in the core, so any band edge, level or trapping that they would bring is left out.", "This Dy has its usual valence at a charge of +1, so at −1 and −3 the last electrons may be trapped on the host's atoms beside it. Only the nearest neighbours are listed, so longer bonds may be left out.", "The remaining notes are on the crystal's structure and ground state.", "The gap in r²SCAN is typically 20 to 30% too narrow, by our tests."], "caution": "Some of these results are doubtful; see the notes after them.", "values": {"host_band_gap_eV": 1.87, "stable_charges": [1, -1, -3], "further_charges_may_be_stable": true, "transition_levels": [{"charges": "+1/-1", "above_valence_band_eV": 1.19, "below_conduction_band_eV": 0.68}, {"charges": "-1/-3", "above_valence_band_eV": 1.33, "below_conduction_band_eV": 0.54}]}, "structure": {"cell": {"a": 7.924, "b": 10.906, "c": 4.787, "beta": 115.23}, "sites": [["Zn", "8f", 0.1433, 0.1192, 0.4662], ["W", "4e", 0, 0.6029, 0.25], ["O", "8f", 0.1522, 0.4502, 0.1577], ["O", "8f", 0.1512, 0.2948, 0.676]], "relaxed_in": "r²SCAN", "starting_structure": "a calculated one from the Open Quantum Materials Database"}, "ground_state": {"method": "r²SCAN", "program": "our DFT code", "energy_above_hull_meV_per_atom": 92, "magnetic_order": "none"}, "notes_on_the_results": {"notes": ["VASP then ran HSE06 on six of the defect's structures and on the perfect cell, with the atoms held. Those are the states that were stable in r²SCAN or might become so, and the hybrid hasn't tested any other charge. The valence-band top is the perfect cell's highest level, moved by r²SCAN's step from its k-point to the true top, and the gap of 1.9 eV is HSE06's by our DFT code. These values leave out spin–orbit coupling, which narrows the ground state's gap by 0.05 eV.", "As the Fermi level rises through the gap, the defect's charge goes from +1 to −1, then −3. (+1/−1) lies 1.19 eV above the valence-band top and 0.68 eV below the conduction-band bottom. It takes more than one electron at once, but there the charge 0 lies 0.06 eV higher, so near that a negative U isn't shown. (−1/−3) lies 1.33 eV above the valence-band top and 0.54 eV below the conduction-band bottom. It takes more than one electron at once (negative U), and there the charge −2 lies 0.16 eV higher.", "Counting from the valence-band top, the study from r²SCAN's energies, in the same gap, has (+1/−1) at 1.19 eV; (−1/−3) at 1.33 eV.", "At a charge of +1, it has 4 O at 2.12 to 2.39 Å, where Zn had 3 O at 1.99 to 2.22 Å and 1 Zn at 2.33 Å (of which 1 Zn is now 2.73 Å away), and lies 0.5 Å off the site, and one Zn atom has moved 0.8 Å away from the defect's site. At a charge of −1, it has 4 O at 2.15 to 2.37 Å, where Zn had 3 O at 1.99 to 2.22 Å and 1 Zn at 2.33 Å (of which 1 Zn is now 3.17 Å away and 1 O is now 3.96 Å away), and lies 1.8 Å off the site, and 2 Zn atoms have moved 0.6 to 0.8 Å off their sites. At a charge of −3, it has 4 O at 2.07 to 2.41 Å, where Zn had 3 O at 1.99 to 2.22 Å and 1 Zn at 2.33 Å (of which 1 Zn is now 3.17 Å away and 1 O is now 3.82 Å away), and lies 1.8 Å off the site, and one Zn atom has moved 0.7 Å away from the defect's site.", "At a charge of 0, HSE06 leaves a force of 1.1 eV/Å, net of any in the perfect cell, on an atom of a localised state that misses being stable by 0.06 eV, so that state might gain up to some tenths of an eV by relaxing."]}, "run_times": {"this_property": ["Our DFT code, r²SCAN single point (14 atoms, 60 k-points): 7 s on 4 vCPUs (AMD EPYC).", "Our DFT code, HSE06 single point with band energies (14 atoms, 90 k-points, bands at 4 k-points): 2.4 min on 16 vCPUs (AMD EPYC).", "Our DFT code, r²SCAN single point with band energies (14 atoms, 96 k-points, bands at 4 k-points): 11 s on 4 vCPUs (AMD EPYC).", "Our DFT code, r²SCAN DFPT Γ-point phonons, permittivity and Born charges with their ground state (14 atoms, 144 k-points, further k-points of its own for the field's response): 2.7 min on 16 vCPUs (AMD EPYC).", "pydefect, finite-size charge corrections, 33 runs: 2 to 4 s each on 4 vCPUs (AMD EPYC), summing to 83 s.", "Its runs, timed or not, include those on the perfect crystal, and the semilocal search for the defect's structures."]}}